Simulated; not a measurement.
{"formula": "ZnSO4", "space_group": "Pnma", "property": "point defect", "of": {"defect": "interstitial O"}, "method": {"name": "DD-RSH-CAM supercell at one k-point, with the atoms held where r²SCAN left them after a search in PBEsol, and corrected for its size", "program": "VASP 6.6.1, with our DFT code for the band gap and the permittivities, and pydefect 0.10.1 for the correction"}, "notes": ["Each charge's spin was chosen at a k-point that splits degenerate levels, and in PBEsol unless another came close there, so a higher one may be the true one. Only its likeliest places were calculated, so a lower one may have been missed. Only the nearest neighbours are listed, so longer bonds may be left out.", "The remaining notes are on the crystal's structure and ground state.", "The gap in r²SCAN is typically 20 to 30% too narrow, by our tests."], "caution": "Some of these results are doubtful; see the notes after them.", "structure": {"cell": {"a": 8.615, "b": 6.678, "c": 4.763}, "sites": [["Zn", "4a", 0, 0, 0], ["S", "4c", 0.1785, 0.25, 0.4709], ["O", "4c", 0.1261, 0.25, 0.7676], ["O", "4c", 0.353, 0.25, 0.453], ["O", "8d", 0.125, 0.0663, 0.3331]], "relaxed_in": "r²SCAN", "starting_structure": "a measured one from the Crystallography Open Database"}, "values": {"host_band_gap_eV": 8.89, "stable_charges": [2, 1, 0, -2], "transition_levels": [{"charges": "+2/+1", "above_valence_band_eV": 2.5, "below_conduction_band_eV": 6.39}, {"charges": "+1/0", "above_valence_band_eV": 2.66, "below_conduction_band_eV": 6.23}, {"charges": "0/-2", "above_valence_band_eV": 5.41, "below_conduction_band_eV": 3.49}]}, "ground_state": {"method": "r²SCAN", "program": "our DFT code", "energy_above_hull_meV_per_atom": 0, "magnetic_order": "none"}, "notes_on_the_results": {"notes": ["By its imaginary polar vibration the perfect crystal would distort at 0 K, and these numbers are for the undistorted form.", "Charges from +2 to −2 were calculated, in a supercell of 96 atoms whose images lie 10.9 Å apart. There, at one mean-value k-point, away from Γ, VASP relaxed 18 defect structures with PBEsol, and then, with r²SCAN, the best at each charge that the defect held. A relaxation stops, often at its first step in the second functional, once it is predicted to gain under 4 meV more in the first or 8 meV in the second, and that gain is counted. One that runs out of steps may have up to 50 meV left. The size correction (after Kumagai and Oba) uses a static permittivity taken as 9 to 59 by axis. In our DFT code's perturbation theory with r²SCAN a polar vibration is imaginary, at 43i cm⁻¹, so the crystal has no static permittivity of its own, and that vibration is taken as real and very soft.", "VASP then ran DD-RSH-CAM on six of the defect's structures and on the perfect cell, with the atoms held. Those are the states that were stable in r²SCAN or might become so, and the hybrid hasn't tested any other charge. The valence-band top is the perfect cell's highest level, moved by r²SCAN's step from its k-point to the true top, and the gap of 8.9 eV is DD-RSH-CAM's by our DFT code. DD-RSH-CAM's share of exact exchange falls from 100% at short range to 35% at long range, which is the inverse of the crystal's electronic permittivity, and is half way between at 0.3 Å.", "As the Fermi level rises through the gap, the defect's charge goes from +2 to +1, then 0, then −2. (+2/+1) lies 2.50 eV above the valence-band top and 6.39 eV below the conduction-band bottom. (+1/0) lies 2.66 eV above the valence-band top and 6.23 eV below the conduction-band bottom. (0/−2) lies 5.41 eV above the valence-band top and 3.49 eV below the conduction-band bottom. It takes more than one electron at once (negative U), and there the charge −1 lies 0.98 eV higher.", "Counting from the valence-band top, the study from r²SCAN's energies, in HSE06's gap of 6.2 eV, has (+2/+1) at 0.97 eV; (+1/0) at 1.42 eV; (0/−2) at 3.39 eV. That puts (+2/+1) 5.26 eV, (+1/0) 4.81 eV and (0/−2) 2.84 eV below HSE06's conduction-band bottom.", "At a charge of −2, it has 1 S at 1.67 Å and 2 Zn at 2.02 Å. At a charge of 0, it has 1 O at 1.45 Å and 1 S at 1.56 Å, and one O atom has moved 0.7 Å away from it. At a charge of +1, with one unpaired electron and 89% of the atoms' spin on two O, it has 1 O at 1.34 Å. At a charge of +2, it has 2 O at 1.44 to 1.49 Å.", "At a charge of +2, DD-RSH-CAM leaves a force of 3.2 eV/Å, net of any in the perfect cell, on an atom, so that state might gain up to some tenths of an eV by relaxing.", "The charge +1 is stable by only 0.08 eV, which is within this method's error, so it may not be stable at all. In the study in r²SCAN, the last hole at a charge of +2 is bound hardly more deeply, if at all, than one that traps itself in the perfect crystal, which gains 0.97 eV with its self-interaction avoided. So it may belong or pass to the host, and that charge may not be stable. In our tests on nine oxides of Zn, Cd or main-group metals, DD-RSH-CAM's gap was always wider than the measured one, by 0.7 eV on average. So this gap may be too wide, and levels may lie nearer one edge or both than is given.", "Another form of this crystal is 2 meV per atom lower, so this one may be unstable to a distortion that this supercell can't hold."], "on_the_method": {"known_error": "This sort of defect wasn't checked systematically, but donors' levels deeper than 0.1 eV were 0.4 eV from measured ones on average, and anion vacancies' 0.2 eV."}}, "run_times": {"this_property": ["Our DFT code, r²SCAN DFPT permittivity and Born charges with their ground state (24 atoms, 36 k-points, further k-points of its own for the field's response): 17 s on 16 vCPUs (AMD EPYC).", "Our DFT code, RPA@r²SCAN dielectric matrix at one q-point with its ground state (24 atoms, 2 k-points, 1,143 empty bands, 150 eV screening cutoff): 81 s on 16 vCPUs (Intel Xeon).", "Our DFT code, DD-RSH-CAM single point (24 atoms, 24 k-points): 2.1 min on 16 vCPUs (Intel Xeon).", "Our DFT code, r²SCAN single point (24 atoms, 36 k-points): 9 s on 4 vCPUs (Intel Xeon 6975P-C).", "Our DFT code, HSE06 single point (24 atoms, 24 k-points): 26 s on 16 vCPUs (AMD EPYC).", "Our DFT code, r²SCAN single point with band energies (24 atoms, 90 k-points, bands at 4 k-points): 14 s on 4 vCPUs (Intel Xeon).", "Our DFT code, r²SCAN DFPT Γ-point phonons, permittivity and Born charges with their ground state (24 atoms, 36 k-points, further k-points of its own for the field's response): 46 s on 16 vCPUs (AMD EPYC).", "pydefect, finite-size charge corrections, 29 runs: 2 to 7 s each on 4 vCPUs, summing to 94 s.", "Its runs, timed or not, include those on the perfect crystal, and the semilocal search for the defect's structures."]}}